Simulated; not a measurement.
{"formula": "TlFe(AsO4)2", "space_group": "I-4m2", "property": "refractive index and optical absorption", "method": {"name": "r²SCAN+U by independent particles, moved to HSE06's gap, without excitons, local fields, phonons or spin–orbit coupling", "program": "dft", "known_error": "We have no test on magnets, and in our tests on 54 other crystals with direct gaps over 1.2 eV, it missed the refractive index measured below the gap by 3% on average."}, "notes": ["In a magnet one shift for all transitions is crude, and those within an ion's own shell, which colour many such crystals, are missing. If p, d or f levels of Tl form a band edge, spin–orbit coupling mixes them, which can brighten a weak or forbidden transition, though not one that parity forbids, and can shrink the spread between polarisations.", "The onsets share the error of HSE06's gap. In our tests on 44 magnetic insulators of 3d metals, HSE06 missed the measured gap, mostly an edge of absorption, by 0.7 eV on average, and was usually too wide.", "The remaining notes are on the crystal's structure and ground state.", "In our tests on oxides, the gap in r²SCAN with a U missed measured ones by 0.5 eV on average, and was about as often too wide as too narrow.", "r²SCAN+U can choose the wrong magnetic order, or give one to a crystal that really has none."], "caution": "Some of these results are doubtful; see the notes after them.", "structure": {"cell": {"a": 6.809, "c": 6.17}, "sites": [["Tl", "2a", 0, 0, 0], ["Fe", "2c", 0, 0.5, 0.25], ["As", "2b", 0, 0, 0.5], ["As", "2d", 0, 0.5, 0.75], ["O", "8i", 0.1918, 0, 0.6757], ["O", "8i", 0.3222, 0, 0.0596]], "relaxed_in": "r²SCAN+U (U = 2.5 eV on Fe)", "starting_structure": "a calculated one from the Alexandria database"}, "values": {"refractive_index_at_long_wavelengths": 2.06, "electronic_permittivity": 4.25, "refractive_index_at_589_nm": 2.14, "refractive_index_at_589_nm_by_polarisation": {"across c": 2.11, "along c": 2.22}, "birefringence_at_long_wavelengths": 0.108, "birefringence_at_589_nm": 0.112, "abbe_number": 16, "onset_of_direct_absorption_at_1_per_μm_eV": 3.63, "onset_above_band_gap_eV": 0.2, "onset_of_direct_absorption_at_10_per_μm_eV": 3.81, "direct_absorption_at_589_nm_per_μm": 0, "efficiency_of_an_ideal_solar_cell_0.5_μm_thick_by_direct_absorption_percent": 0.8}, "ground_state": {"method": "r²SCAN+U", "program": "dft", "energy_above_hull_meV_per_atom": 91, "magnetic_order": "antiferromagnetic"}, "notes_on_the_results": {"notes": ["Every transition is moved up by 1.02 eV, which makes the least direct gap 3.44 eV, as in HSE06. That is also its band gap.", "The transition across r²SCAN+U's least direct gap is weak: its Kane energy 2|p|²/m is 0.01 eV, as a mean over polarisations (0.02 across c and 0.00 along c). The first transition at that point whose mean Kane energy is 1 eV or more lies 0.73 eV higher.", "Some polarisation reaches 1 per μm at 3.61 eV, and at 3.69 eV all of them do, a spread of 0.08 eV. By axis, it is first reached at 3.61 eV across c and 3.69 eV along c.", "Up to 10 eV, the mean ε₂, smoothed by 0.1 eV, has peaks of 3.8 at 4.4 eV and 3.0 at 7.9 eV.", "The order of its spins splits polarisations that the given structure makes alike, so the spread of the onsets is unsure, and the birefringence may owe something to that order."]}, "run_times": {"this_property": ["HSE06 single point (24 atoms, 32 k-points, spin-polarised): 33 s on 16 vCPUs (Intel Xeon).", "r²SCAN+U single point with independent-particle optics (24 atoms, 128 k-points, 32-point k-mesh for the optics, 182 bands, k·p interpolation between the k-points, spin-polarised): 76 s on 16 vCPUs (Intel Xeon).", "r²SCAN+U single point with independent-particle optics (24 atoms, 128 k-points, 1 k-point for the optics, 43 empty bands, spin-polarised): 48 s on 16 vCPUs (AMD EPYC).", "Together these used 42 vCPU-minutes."]}}